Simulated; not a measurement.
{"formula": "K2GaSbBr6", "space_group": "R3", "property": "spin–orbit splittings at the band edges", "method": {"name": "r²SCAN with spin–orbit coupling", "program": "dft", "known_error": "In our tests on 11 semiconductors with no atom heavier than tellurium, r²SCAN's split-off energies were typically 5% under the measured ones (in Carrier and Wei, arXiv:cond-mat/0403409), while its gaps are usually too narrow, and its spin splittings have had only one test against measurement (Sakano et al., arXiv:1205.3005)."}, "notes": ["The bands, and so the gap, were made self-consistent with spin–orbit coupling, with no atom moved.", "Coordinates of k are in the reciprocal axes of the conventional cell.", "The remaining notes are on the crystal's structure and ground state.", "With spin–orbit coupling a gap in r²SCAN+rVV10 is usually too narrow, so it needn't be nearer the real one than the gap without."], "caution": "The crystal's structure or ground state is in some doubt; see the notes after the results.", "structure": {"cell": {"a": 7.862, "c": 19.407}, "sites": [["K", "3a", 0, 0, 0], ["K", "3a", 0, 0, 0.493], ["Ga", "3a", 0, 0, 0.2165], ["Sb", "3a", 0, 0, 0.7132], ["Br", "9b", 0.0044, 0.4127, 0.4594], ["Br", "9b", 0.0828, 0.7304, 0.2939]], "relaxed_in": "r²SCAN+rVV10", "starting_structure": "a guess, made by putting other elements into a known structure and scaling its cell"}, "values": {"r²SCAN_gap_without_the_coupling_eV": 1.09, "r²SCAN_gap_with_the_coupling_eV": 0.81, "valence_top_at": "Γ", "conduction_bottom_at": "near k = (0.03, −0.01, 0.01)", "valence_spin_splitting_meV": 0, "valence_spin_splitting_coefficient_α_eV_Å": 0.32, "conduction_split_off_energy_eV": 0.45, "conduction_spin_splitting_meV": 45, "conduction_spin_splitting_coefficient_α_eV_Å": 0.91}, "ground_state": {"method": "r²SCAN+rVV10", "program": "dft", "energy_above_hull_meV_per_atom": 146, "magnetic_order": "none"}, "notes_on_the_results": {"notes": ["Without the coupling, the conduction edge at Γ has three levels within 179 meV. With it, the second pair of levels there lies 408 meV higher than the first, and the third 530 meV higher. That fits one threefold level which the crystal field has split, with a split-off energy of 449 meV, though the levels' orbitals weren't examined.", "Without the coupling, the valence edge isn't a threefold level that lies clear of the other bands, so it gets no split-off energy.", "Spins at the valence edge: the band's two branches lie within 1 meV of each other. Near Γ they part by 2αk, with a linear coefficient α of 0.32 eV Å across [0 0 1] and next to nothing along it. The spins circle round the point at right angles to k, in Rashba's pattern. Their component along any one axis makes up at most 50% of their squared length, with each direction of k weighted by its splitting squared. Rashba's pattern makes up 96% of the spins' squared length, with the same weights.", "Spins at the conduction edge: the band's two branches lie 45 meV apart. The edge lies 0.026 Å⁻¹ from Γ, where time reversal makes them meet, and 11 meV lower than the band there. Near Γ they part by 2αk, with a linear coefficient α of 0.91 eV Å across [0 0 1] and next to nothing along it. The spins mix Rashba's pattern with a radial one. Their component along any one axis makes up at most 48% of their squared length, with each direction of k weighted by its splitting squared. Rashba's pattern makes up 81% of the spins' squared length, with the same weights.", "The remaining notes are on the crystal's structure and ground state.", "The crystal's relaxation moved far from the starting structure.", "At its size, the gap in r²SCAN+rVV10 is typically 20 to 40% too narrow, by our tests, and can be under half the real one."]}, "run_times": {"this_property": ["r²SCAN single point, 2 runs (10 atoms): 9 s (3×3×3 k-mesh) and 19 s (5×5×5 k-mesh) on 4 vCPUs (Intel Xeon).", "r²SCAN single point with band energies, 2 runs (10 atoms, 3×3×3 k-mesh): 11 s (bands at 3 k-points) and 20 s (bands at 46 k-points) on 4 vCPUs (Intel Xeon).", "r²SCAN+SOC single point with band energies (10 atoms, 3×3×3 k-mesh, with a search for the band edges over many further k-points): 35 s on 16 vCPUs (Intel Xeon).", "Together these used 13 vCPU-minutes."]}}